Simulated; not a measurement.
{"series": "A free film of a compound in the phase monoclinic (P2₁/c) with (001) faces, 6 layers of cations thick, in a 2×1 cell, at its crystal's own lattice, bare, doped with 1 × (2 Lu for the host's cation and 1 O vacancy) in the cell", "what_changes": "the compound", "about": "These values are gathered from the members' own records, and the series may have further members that aren't given here. A pair of members is compared in the methods that have both. The methods disagree on it if two put it in opposite orders, each by more than any stated margin, and it's otherwise too close to tell if one is within that margin. Signs are counted likewise. A percentage is null where the mean size is within the margin. Agreement between methods doesn't show that they're right.", "quantities": [{"quantity": "the segregation energy from the second to the top layer, in eV for each atom of the first-named dopant", "methods_and_checks": ["Single points, in VASP unless another code is named, on r²SCAN+rVV10 structures that the learned potential PET-MAD searched, at 0 K with static nuclei. One-shot HSE06 is HSE06's energy and levels on r²SCAN+rVV10's orbitals, without self-consistency. Each member is in the lowest form that was found to keep its phase and its dopants' depth, and their sites in those needn't be alike. r²SCAN+rVV10's segregation energies, against 4 estimated from annealed surfaces (Y in ZrO2 and Al2O3, Ca in MgO and Mg in Al2O3): 143% off on average (our mark is 50%), and 3 are too large in size; 4 of 4 have the right sign. This missed our marks. Their trends across dopants, and the solution energies, are unchecked. A search with twice the effort, from another seed, found a lower form, by over 0.05 eV a cell, in 3 of 35 of the dopants' depths that keep their phase. The largest gain was 1.05 eV a cell, or 70% of their mean solution energy."], "members": [{"member": "HfO2", "note": "Its record lists doubts. With the dopants in the second layer, the O vacancy has ended at or partly at the top face, so the values there include its own segregation.", "r²SCAN+rVV10": -0.145, "r²SCAN": -0.046, "PBEsol": -0.074, "LDA": -0.264, "one-shot HSE06": 0.061}, {"member": "ZrO2", "note": "Its record lists doubts. With the dopants in the second layer, the O vacancy has ended at or partly at the top face, so the values there include its own segregation.", "r²SCAN+rVV10": 0.006, "r²SCAN": 0.058, "PBEsol": 0.014, "LDA": -0.09, "one-shot HSE06": 0.131}, {"member": "Hf0.5Zr0.5O2", "note": "Its record lists doubts. With the dopants in the second layer, the O vacancy has ended at or partly at the top face, so the values there include its own segregation.", "r²SCAN+rVV10": -0.117, "r²SCAN": -0.034, "PBEsol": -0.049, "LDA": -0.218, "one-shot HSE06": 0.066}], "agreement": {"margin": 0.03, "all methods": {"on_each_member's_sign": {"agree": 0, "disagree": 3}, "on_each_pair's_order": {"agree": 2, "disagree": 0, "too_close_to_tell": 1}}, "r²SCAN against r²SCAN+rVV10": {"on_each_member's_sign": {"agree": 2, "disagree": 0, "too_close_to_tell": 1}, "on_each_pair's_order": {"agree": 2, "disagree": 0, "too_close_to_tell": 1}, "mean_difference": 0.078, "mean_absolute_difference_as_percent_of_the_mean_size": 87.3, "mean_absolute_difference_in_changes_between_members_as_percent_of_their_mean_size": 31.1}, "PBEsol against r²SCAN+rVV10": {"on_each_member's_sign": {"agree": 2, "disagree": 0, "too_close_to_tell": 1}, "on_each_pair's_order": {"agree": 2, "disagree": 0, "too_close_to_tell": 1}, "mean_difference": 0.049, "mean_absolute_difference_as_percent_of_the_mean_size": 54.9, "mean_absolute_difference_in_changes_between_members_as_percent_of_their_mean_size": 41.7}, "LDA against r²SCAN+rVV10": {"on_each_member's_sign": {"agree": 2, "disagree": 0, "too_close_to_tell": 1}, "on_each_pair's_order": {"agree": 2, "disagree": 0, "too_close_to_tell": 1}, "mean_difference": -0.105, "mean_absolute_difference_as_percent_of_the_mean_size": 117.9, "mean_absolute_difference_in_changes_between_members_as_percent_of_their_mean_size": 15.2}, "one-shot HSE06 against r²SCAN+rVV10": {"on_each_member's_sign": {"agree": 0, "disagree": 2, "too_close_to_tell": 1}, "on_each_pair's_order": {"agree": 2, "disagree": 0, "too_close_to_tell": 1}, "mean_difference": 0.171, "mean_absolute_difference_as_percent_of_the_mean_size": 191.8, "mean_absolute_difference_in_changes_between_members_as_percent_of_their_mean_size": 53.6}}}, {"quantity": "the solution energy in the top layer, against the dopants' and the host's own compounds, in eV for each atom of the first-named dopant", "methods_and_checks": ["Single points, in VASP unless another code is named, on r²SCAN+rVV10 structures that the learned potential PET-MAD searched, at 0 K with static nuclei. One-shot HSE06 is HSE06's energy and levels on r²SCAN+rVV10's orbitals, without self-consistency. Each member is in the lowest form that was found to keep its phase and its dopants' depth, and their sites in those needn't be alike. r²SCAN+rVV10's segregation energies, against 4 estimated from annealed surfaces (Y in ZrO2 and Al2O3, Ca in MgO and Mg in Al2O3): 143% off on average (our mark is 50%), and 3 are too large in size; 4 of 4 have the right sign. This missed our marks. Their trends across dopants, and the solution energies, are unchecked. A search with twice the effort, from another seed, found a lower form, by over 0.05 eV a cell, in 3 of 35 of the dopants' depths that keep their phase. The largest gain was 1.05 eV a cell, or 70% of their mean solution energy."], "members": [{"member": "HfO2", "note": "Its record lists doubts. With the dopants in the second layer, the O vacancy has ended at or partly at the top face, so the values there include its own segregation.", "r²SCAN+rVV10": -0.104, "r²SCAN": -0.016, "PBEsol": -0.104, "LDA": -0.276, "one-shot HSE06": 0.025}, {"member": "ZrO2", "note": "Its record lists doubts. With the dopants in the second layer, the O vacancy has ended at or partly at the top face, so the values there include its own segregation.", "r²SCAN+rVV10": 0.114, "r²SCAN": 0.175, "PBEsol": 0.107, "LDA": -0.042, "one-shot HSE06": 0.197}, {"member": "Hf0.5Zr0.5O2", "note": "Its record lists doubts. With the dopants in the second layer, the O vacancy has ended at or partly at the top face, so the values there include its own segregation.", "r²SCAN+rVV10": -0.04, "r²SCAN": 0.04, "PBEsol": -0.073, "LDA": -0.241, "one-shot HSE06": 0.053}], "agreement": {"margin": 0.03, "all methods": {"on_each_member's_sign": {"agree": 0, "disagree": 2, "too_close_to_tell": 1}, "on_each_pair's_order": {"agree": 2, "disagree": 0, "too_close_to_tell": 1}}, "r²SCAN against r²SCAN+rVV10": {"on_each_member's_sign": {"agree": 1, "disagree": 1, "too_close_to_tell": 1}, "on_each_pair's_order": {"agree": 3, "disagree": 0}, "mean_difference": 0.0763, "mean_absolute_difference_as_percent_of_the_mean_size": 88.8, "mean_absolute_difference_in_changes_between_members_as_percent_of_their_mean_size": 12.4}, "PBEsol against r²SCAN+rVV10": {"on_each_member's_sign": {"agree": 3, "disagree": 0}, "on_each_pair's_order": {"agree": 3, "disagree": 0}, "mean_difference": -0.0133, "mean_absolute_difference_as_percent_of_the_mean_size": 15.5, "mean_absolute_difference_in_changes_between_members_as_percent_of_their_mean_size": 15.1}, "LDA against r²SCAN+rVV10": {"on_each_member's_sign": {"agree": 2, "disagree": 1}, "on_each_pair's_order": {"agree": 3, "disagree": 0}, "mean_difference": -0.176, "mean_absolute_difference_as_percent_of_the_mean_size": 205.0, "mean_absolute_difference_in_changes_between_members_as_percent_of_their_mean_size": 20.6}, "one-shot HSE06 against r²SCAN+rVV10": {"on_each_member's_sign": {"agree": 1, "disagree": 1, "too_close_to_tell": 1}, "on_each_pair's_order": {"agree": 2, "disagree": 0, "too_close_to_tell": 1}, "mean_difference": 0.102, "mean_absolute_difference_as_percent_of_the_mean_size": 118.2, "mean_absolute_difference_in_changes_between_members_as_percent_of_their_mean_size": 21.1}}}, {"quantity": "the segregation energy from the middle to the top layer, in eV for each atom of the first-named dopant", "methods_and_checks": ["Single points, in VASP unless another code is named, on r²SCAN+rVV10 structures that the learned potential PET-MAD searched, at 0 K with static nuclei. One-shot HSE06 is HSE06's energy and levels on r²SCAN+rVV10's orbitals, without self-consistency. Each member is in the lowest form that was found to keep its phase and its dopants' depth, and their sites in those needn't be alike. r²SCAN+rVV10's segregation energies, against 4 estimated from annealed surfaces (Y in ZrO2 and Al2O3, Ca in MgO and Mg in Al2O3): 143% off on average (our mark is 50%), and 3 are too large in size; 4 of 4 have the right sign. This missed our marks. Their trends across dopants, and the solution energies, are unchecked. A search with twice the effort, from another seed, found a lower form, by over 0.05 eV a cell, in 3 of 35 of the dopants' depths that keep their phase. The largest gain was 1.05 eV a cell, or 70% of their mean solution energy."], "members": [{"member": "ZrO2", "note": "Its record lists doubts. With the dopants in the second layer, the O vacancy has ended at or partly at the top face, so the values there include its own segregation.", "r²SCAN+rVV10": -0.407, "r²SCAN": -0.384, "PBEsol": -0.369, "LDA": -0.462, "one-shot HSE06": -0.375}, {"member": "Hf0.5Zr0.5O2", "note": "Its record lists doubts. With the dopants in the second layer, the O vacancy has ended at or partly at the top face, so the values there include its own segregation.", "r²SCAN+rVV10": -0.582, "r²SCAN": -0.543, "PBEsol": -0.604, "LDA": -0.73, "one-shot HSE06": -0.57}], "agreement": {"margin": 0.03, "all methods": {"on_each_member's_sign": {"agree": 2, "disagree": 0}, "on_each_pair's_order": {"agree": 1, "disagree": 0}}, "r²SCAN against r²SCAN+rVV10": {"on_each_member's_sign": {"agree": 2, "disagree": 0}, "on_each_pair's_order": {"agree": 1, "disagree": 0}, "mean_difference": 0.031, "mean_absolute_difference_as_percent_of_the_mean_size": 6.3, "mean_absolute_difference_in_changes_between_members_as_percent_of_their_mean_size": 9.1}, "PBEsol against r²SCAN+rVV10": {"on_each_member's_sign": {"agree": 2, "disagree": 0}, "on_each_pair's_order": {"agree": 1, "disagree": 0}, "mean_difference": 0.008, "mean_absolute_difference_as_percent_of_the_mean_size": 6.1, "mean_absolute_difference_in_changes_between_members_as_percent_of_their_mean_size": 34.3}, "LDA against r²SCAN+rVV10": {"on_each_member's_sign": {"agree": 2, "disagree": 0}, "on_each_pair's_order": {"agree": 1, "disagree": 0}, "mean_difference": -0.102, "mean_absolute_difference_as_percent_of_the_mean_size": 20.5, "mean_absolute_difference_in_changes_between_members_as_percent_of_their_mean_size": 53.1}, "one-shot HSE06 against r²SCAN+rVV10": {"on_each_member's_sign": {"agree": 2, "disagree": 0}, "on_each_pair's_order": {"agree": 1, "disagree": 0}, "mean_difference": 0.022, "mean_absolute_difference_as_percent_of_the_mean_size": 4.4, "mean_absolute_difference_in_changes_between_members_as_percent_of_their_mean_size": 11.4}}}, {"quantity": "the segregation energy from the middle to the second layer, in eV for each atom of the first-named dopant", "methods_and_checks": ["Single points, in VASP unless another code is named, on r²SCAN+rVV10 structures that the learned potential PET-MAD searched, at 0 K with static nuclei. One-shot HSE06 is HSE06's energy and levels on r²SCAN+rVV10's orbitals, without self-consistency. Each member is in the lowest form that was found to keep its phase and its dopants' depth, and their sites in those needn't be alike. r²SCAN+rVV10's segregation energies, against 4 estimated from annealed surfaces (Y in ZrO2 and Al2O3, Ca in MgO and Mg in Al2O3): 143% off on average (our mark is 50%), and 3 are too large in size; 4 of 4 have the right sign. This missed our marks. Their trends across dopants, and the solution energies, are unchecked. A search with twice the effort, from another seed, found a lower form, by over 0.05 eV a cell, in 3 of 35 of the dopants' depths that keep their phase. The largest gain was 1.05 eV a cell, or 70% of their mean solution energy."], "members": [{"member": "ZrO2", "note": "Its record lists doubts. With the dopants in the second layer, the O vacancy has ended at or partly at the top face, so the values there include its own segregation.", "r²SCAN+rVV10": -0.413, "r²SCAN": -0.442, "PBEsol": -0.383, "LDA": -0.372, "one-shot HSE06": -0.506}, {"member": "Hf0.5Zr0.5O2", "note": "Its record lists doubts. With the dopants in the second layer, the O vacancy has ended at or partly at the top face, so the values there include its own segregation.", "r²SCAN+rVV10": -0.465, "r²SCAN": -0.509, "PBEsol": -0.555, "LDA": -0.512, "one-shot HSE06": -0.636}], "agreement": {"margin": 0.03, "all methods": {"on_each_member's_sign": {"agree": 2, "disagree": 0}, "on_each_pair's_order": {"agree": 1, "disagree": 0}}, "r²SCAN against r²SCAN+rVV10": {"on_each_member's_sign": {"agree": 2, "disagree": 0}, "on_each_pair's_order": {"agree": 1, "disagree": 0}, "mean_difference": -0.0365, "mean_absolute_difference_as_percent_of_the_mean_size": 8.3, "mean_absolute_difference_in_changes_between_members_as_percent_of_their_mean_size": 28.8}, "PBEsol against r²SCAN+rVV10": {"on_each_member's_sign": {"agree": 2, "disagree": 0}, "on_each_pair's_order": {"agree": 1, "disagree": 0}, "mean_difference": -0.03, "mean_absolute_difference_as_percent_of_the_mean_size": 13.7, "mean_absolute_difference_in_changes_between_members_as_percent_of_their_mean_size": 230.8}, "LDA against r²SCAN+rVV10": {"on_each_member's_sign": {"agree": 2, "disagree": 0}, "on_each_pair's_order": {"agree": 1, "disagree": 0}, "mean_difference": -0.003, "mean_absolute_difference_as_percent_of_the_mean_size": 10.0, "mean_absolute_difference_in_changes_between_members_as_percent_of_their_mean_size": 169.2}, "one-shot HSE06 against r²SCAN+rVV10": {"on_each_member's_sign": {"agree": 2, "disagree": 0}, "on_each_pair's_order": {"agree": 1, "disagree": 0}, "mean_difference": -0.132, "mean_absolute_difference_as_percent_of_the_mean_size": 30.1, "mean_absolute_difference_in_changes_between_members_as_percent_of_their_mean_size": 150.0}}}, {"quantity": "the solution energy in the middle, against the dopants' and the host's own compounds, in eV for each atom of the first-named dopant", "methods_and_checks": ["Single points, in VASP unless another code is named, on r²SCAN+rVV10 structures that the learned potential PET-MAD searched, at 0 K with static nuclei. One-shot HSE06 is HSE06's energy and levels on r²SCAN+rVV10's orbitals, without self-consistency. Each member is in the lowest form that was found to keep its phase and its dopants' depth, and their sites in those needn't be alike. r²SCAN+rVV10's segregation energies, against 4 estimated from annealed surfaces (Y in ZrO2 and Al2O3, Ca in MgO and Mg in Al2O3): 143% off on average (our mark is 50%), and 3 are too large in size; 4 of 4 have the right sign. This missed our marks. Their trends across dopants, and the solution energies, are unchecked. A search with twice the effort, from another seed, found a lower form, by over 0.05 eV a cell, in 3 of 35 of the dopants' depths that keep their phase. The largest gain was 1.05 eV a cell, or 70% of their mean solution energy."], "members": [{"member": "ZrO2", "note": "Its record lists doubts. With the dopants in the second layer, the O vacancy has ended at or partly at the top face, so the values there include its own segregation.", "r²SCAN+rVV10": 0.521, "r²SCAN": 0.558, "PBEsol": 0.475, "LDA": 0.421, "one-shot HSE06": 0.572}, {"member": "Hf0.5Zr0.5O2", "note": "Its record lists doubts. With the dopants in the second layer, the O vacancy has ended at or partly at the top face, so the values there include its own segregation.", "r²SCAN+rVV10": 0.542, "r²SCAN": 0.583, "PBEsol": 0.531, "LDA": 0.489, "one-shot HSE06": 0.623}], "agreement": {"margin": 0.03, "all methods": {"on_each_member's_sign": {"agree": 2, "disagree": 0}, "on_each_pair's_order": {"agree": 0, "disagree": 0, "too_close_to_tell": 1}}, "r²SCAN against r²SCAN+rVV10": {"on_each_member's_sign": {"agree": 2, "disagree": 0}, "on_each_pair's_order": {"agree": 0, "disagree": 0, "too_close_to_tell": 1}, "mean_difference": 0.039, "mean_absolute_difference_as_percent_of_the_mean_size": 7.3, "mean_absolute_difference_in_changes_between_members_as_percent_of_their_mean_size": null}, "PBEsol against r²SCAN+rVV10": {"on_each_member's_sign": {"agree": 2, "disagree": 0}, "on_each_pair's_order": {"agree": 0, "disagree": 0, "too_close_to_tell": 1}, "mean_difference": -0.0285, "mean_absolute_difference_as_percent_of_the_mean_size": 5.4, "mean_absolute_difference_in_changes_between_members_as_percent_of_their_mean_size": null}, "LDA against r²SCAN+rVV10": {"on_each_member's_sign": {"agree": 2, "disagree": 0}, "on_each_pair's_order": {"agree": 0, "disagree": 0, "too_close_to_tell": 1}, "mean_difference": -0.0765, "mean_absolute_difference_as_percent_of_the_mean_size": 14.4, "mean_absolute_difference_in_changes_between_members_as_percent_of_their_mean_size": null}, "one-shot HSE06 against r²SCAN+rVV10": {"on_each_member's_sign": {"agree": 2, "disagree": 0}, "on_each_pair's_order": {"agree": 0, "disagree": 0, "too_close_to_tell": 1}, "mean_difference": 0.066, "mean_absolute_difference_as_percent_of_the_mean_size": 12.4, "mean_absolute_difference_in_changes_between_members_as_percent_of_their_mean_size": null}}}]}